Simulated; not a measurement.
{"formula": "Mg4Au5In", "space_group": "P4/mmm", "property": "relaxed structure and formation energy", "method": {"name": "r²SCAN", "program": "dft", "known_error": "On alloys and other crystals with few anions or none in our tests, it missed measured formation enthalpies by 0.05 eV per atom and volumes by 1.5% on average. Its competing phases and elements may have used any of our builds. Put on one zero, their energies agreed within 0.13 meV per atom in nine of ten, but about one magnetic run in fifty ended in another state."}, "notes": ["A learned potential took the relaxation's first steps, and DFT finished it. No distortion of lower symmetry was looked for, except any that an order of spins or orbitals brings, so the crystal may be unstable against one.", "The values with spin–orbit coupling rest on a further run, with no atom moved. All the others leave it out.", "The hull is built from a list of measured and predicted phases of these elements, in the same method. Most of those were relaxed by a learned potential and then loosely by DFT, which in a few left the potential's cell as it was.", "In our tests the cohesive energies of 22 transition metals missed by 0.4 eV per atom on average, and a compound carries its elements' errors in proportion.", "The states at the Fermi level are averaged over about 0.1 eV.", "A label such as Mg1 counts that element's sites, in the structure's order.", "The formation energy is relative to hcp Mg, fcc Au and tetragonal In.", "Our list of phases has no other structure of this formula, so none was compared."], "structure": {"cell": {"a": 3.307, "c": 16.486}, "sites": [["Mg", "2g", 0, 0, 0.0979], ["Mg", "2g", 0, 0, 0.2927], ["Au", "1c", 0.5, 0.5, 0], ["Au", "2h", 0.5, 0.5, 0.1957], ["Au", "2h", 0.5, 0.5, 0.3861], ["In", "1b", 0, 0, 0.5]], "relaxed_in": "r²SCAN", "before_relaxation": {"source": "a calculated one from the Alexandria database", "space_group": "P4/mmm", "cell": {"a": 3.369, "c": 16.416}, "sites": [["Mg", "2g", 0, 0, 0.0972], ["Mg", "2g", 0, 0, 0.2911], ["Au", "1c", 0.5, 0.5, 0], ["Au", "2h", 0.5, 0.5, 0.1942], ["Au", "2h", 0.5, 0.5, 0.3842], ["In", "1b", 0, 0, 0.5]]}}, "values": {"formation_energy_eV_per_atom": -0.523, "energy_above_hull_meV_per_atom": 23, "cohesive_energy_eV_per_atom": 3.16, "band_gap_eV": 0.0, "states_at_fermi_level_per_eV_per_atom": 0.27, "unenhanced_sommerfeld_coefficient_mJ_per_K2_per_mol_of_atoms": 0.63, "density_g_per_cm3": 11.02, "volume_Å3_per_atom": 18.03, "magnetic_order": "none", "formation_energy_with_spin_orbit_eV_per_atom": -0.526, "band_gap_with_spin_orbit_eV": 0.0, "states_at_fermi_level_with_spin_orbit_per_eV_per_atom": 0.27, "dimensions_of_bonding": 3, "is_polar": false, "nearest_neighbours_Å": {"Mg–Au": 2.8, "Au–In": 3.0}, "neighbours": {"Mg1": "8 Au at 2.84 Å and 6 Mg (1 at 3.21, 1 at 3.23 and 4 at 3.31 Å)", "Mg2": "8 Au (4 at 2.80 and 4 at 2.83 Å), 5 Mg (1 at 3.21 and 4 at 3.31 Å) and 1 In at 3.42 Å", "Au1": "8 Mg at 2.84 Å and 6 Au (2 at 3.23 and 4 at 3.31 Å)", "Au2": "8 Mg (4 at 2.83 and 4 at 2.84 Å) and 6 Au (1 at 3.14, 1 at 3.23 and 4 at 3.31 Å)", "Au3": "4 Mg at 2.80 Å, 4 In at 3.00 Å and 5 Au (1 at 3.14 and 4 at 3.31 Å)", "In": "8 Au at 3.00 Å, 4 In at 3.31 Å and 2 Mg at 3.42 Å"}, "lowest_mixture_of_other_formulas": [{"formula": "MgAu", "space_group": "Pm-3m", "share_of_atoms": 0.6, "formation_energy_eV_per_atom": -0.61, "structure_is_from": "the Materials Project"}, {"formula": "Mg2Au3", "space_group": "I4/mmm", "share_of_atoms": 0.25, "formation_energy_eV_per_atom": -0.533, "structure_is_from": "Alexandria"}, {"formula": "AuIn2", "space_group": "Fm-3m", "share_of_atoms": 0.15, "formation_energy_eV_per_atom": -0.312, "structure_is_from": "the Materials Project"}], "energy_above_that_mixture_meV_per_atom": 23}, "notes_on_the_results": {"notes": ["The relaxed crystal is itself among the listed phases, one from Alexandria.", "No lower state came from starting with parallel spins."]}, "run_times": {"relaxation_and_ground_state": ["The learned potential PET-MAD, first guess at the structure, which DFT may not use (10 atoms): 11 s on 4 vCPUs (AMD EPYC).", "r²SCAN single point, 5 runs (10 atoms): from 9 s (50 k-points, spin-polarised) to 16 s (256 k-points, spin-polarised, light settings) on 4 vCPUs (AMD EPYC), summing to 62 s.", "r²SCAN relaxation (10 atoms, 256 k-points, 5 steps): 8 s on 16 vCPUs (AMD EPYC).", "r²SCAN single point with band energies (10 atoms, 288 k-points, bands at 141 k-points): 10 s on 16 vCPUs (AMD EPYC).", "r²SCAN single point with density of states (10 atoms, 98 k-points, 784-point k-mesh for the density of states): 12 s on 4 vCPUs (AMD EPYC).", "r²SCAN+SOC single point with density of states (10 atoms, 98 k-points, 784-point k-mesh for the density of states): 17 s on 16 vCPUs (AMD EPYC).", "Together these used 15 vCPU-minutes."]}}